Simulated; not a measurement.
{"formula": "Cd2OS", "space_group": "Cm", "property": "surface energy and band edges", "of": {"face": "(1 1 0)", "terminations": ["S, with Cd at 0.32 Å beneath it as cut", "Cd, with S at 0.12 Å beneath it as cut"]}, "method": {"name": "r²SCAN on a slab", "program": "dft"}, "notes": ["The cut breaks 6.9 Cd–S (2.52 to 2.54 Å) and 4.6 Cd–O (2.23 Å) bonds per nm², for the two new faces together.", "The slab's two sides differ, so its energy and stress are their means, and any pair of numbers is in the order of the terminations.", "The slab is bare and stoichiometric. A learned potential (PET-OMat) chose its cut.", "The remaining notes are on the crystal's structure and ground state.", "The gap of an oxide of Zn, Cd, In or tetravalent Sn in r²SCAN is often half the real one."], "caution": "Some of these results are doubtful; see the notes after them.", "structure": {"cell": {"a": 12.881, "b": 3.899, "c": 6.564, "beta": 102.65}, "sites": [["Cd", "2a", 0, 0, 0], ["Cd", "2a", 0.2127, 0, 0.697], ["Cd", "2a", 0.4479, 0, 0.4121], ["Cd", "2a", 0.7349, 0, 0.1439], ["O", "2a", 0.1714, 0, 0.003], ["O", "2a", 0.9079, 0, 0.2484], ["S", "2a", 0.4148, 0, 0.7768], ["S", "2a", 0.6493, 0, 0.4601]], "relaxed_in": "r²SCAN", "starting_structure": "a calculated one from the Alexandria database", "slab": {"atoms": 40, "thickness_A": 18.6, "surface_cell": {"a": 6.56, "b": 6.73, "gamma": 102.1}}}, "values": {"mean_surface_energy_J_per_m2": null, "ionisation_energy_eV": null, "electron_affinity_eV": null}, "ground_state": {"method": "r²SCAN", "program": "dft", "energy_above_hull_meV_per_atom": 82, "magnetic_order": "none"}, "notes_on_the_results": {"notes": ["As cut, the slab seems to have an electric field inside, from a polar cut or from charge that passes between its sides, and it wasn't relaxed. Another termination of this face needn't have one. Such a field tilts a slab's levels, and makes its energy depend on its thickness. So its figures are unreliable, and none is given as a value.", "The remaining notes are on the crystal's structure and ground state.", "Another structure of this formula, one from Alexandria in space group I-42d, lies 10 meV per atom below the crystal."], "on_the_method": {"known_error": "None applies, since it gives no value."}}, "run_times": {"this_property": ["The learned potential PET-OMat, first guess at the structure, which DFT may not use (8 atoms): 9 s on 4 vCPUs (AMD EPYC).", "The learned potential PET-OMat, screening and relaxations of candidate slabs, 5 runs (at most 128 atoms): from 33 s (1 face) to 3.4 min (14 faces) on 16 vCPUs (AMD EPYC), summing to 7.4 min.", "r²SCAN relaxation in a fixed cell, 7 runs (cell with vacuum): from 52 s (48 atoms, 8 k-points, 5 steps) to 3.6 min (72 atoms, 20 k-points, 7 steps) on 16 vCPUs, summing to 11 min.", "r²SCAN single point, 30 runs: from 9 s (8 atoms, 288 k-points) to 7.7 min (80 atoms, 45 k-points, cell with vacuum) on 16 vCPUs, summing to 53 min.", "r²SCAN single point, 3 runs (8 atoms): from 26 s (270 k-points) to 47 s (250 k-points) on 4 vCPUs (Intel Xeon), summing to 1.8 min.", "r²SCAN single point with band energies, 3 runs (72 atoms, cell with vacuum): from 4.0 min (16 k-points, bands at 15 k-points) to 8.4 min (42 k-points, bands at 15 k-points) on 16 vCPUs (Intel Xeon), summing to 17 min.", "r²SCAN single point with band energies, 2 runs (8 atoms, bands at 1 k-point): 13 s (96 k-points) and 15 s (128 k-points) on 4 vCPUs (Intel Xeon).", "HSE06 single point, 4 runs: from 21 s (8 atoms, 96 k-points) to 7.2 min (48 atoms, 6 k-points, cell with vacuum) on 16 vCPUs, summing to 12 min.", "Together these used 27 vCPU-hours.", "These runs were for 8 cuts of its faces together."]}}